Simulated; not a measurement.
{"formula": "Gd3Mg3CuAl2", "space_group": "P-62m", "property": "orbital make-up of the electronic states", "method": {"name": "r²SCAN, with Löwdin's projections of the states", "program": "our DFT code", "known_error": "In our tests on 61 crystals, our DFT code and VASP agreed within 0.05 eV on a centre and 1 point on a share nine times in ten, but another choice of orbitals often changes a share by 10 to 60% of itself, and typically moves a centre by 0.1 eV, or by 0.3 for an early metal's d and 0.7 for a metal's p."}, "notes": ["Our DFT code projects the states on free atoms' orbitals, made orthogonal by Löwdin's method, and our own script averages over energy, so counts and shares are approximate.", "A shell's centre is the mean energy of the middle 80% of its filled states, over all its element's atoms, and its marks are the means around their 10% and 90% points. Its count includes its share of the bonds, so a formally empty shell has one too.", "r²SCAN puts Gd's filled 4f states about 3 eV too high, and its empty ones too low.", "Energies are from the Fermi level, and states are counted down to −12 eV, or −17 for Gd 5d and Al 3p. A shell may have gaps between its marks, so its centre is a mean and needn't be a level. Weight in a distant band can pull a mark far out, and the centre too.", "Densities of states are of both spins, and are converged to about 5%, except beside narrow peaks and in dips. Those at the Fermi level are averaged over about 0.1 eV, so beside a steep edge they take in its tail.", "The rest of the states lies in shells that aren't named, such as most elements' outer s, or in no orbital, as between the atoms. Most metals' empty p shells aren't projected on, so their neighbours' counts and shares take in part of that weight.", "The d shell of Gd is wide enough to take in part of the neighbours' states, so its weight in the filled states and at the Fermi level can be too high.", "These states are calculated without spin–orbit coupling, which would split Gd 4f.", "The remaining notes are on the crystal's structure and ground state.", "r²SCAN can choose the wrong magnetic order in a metal."], "caution": "The crystal's structure or ground state is in some doubt; see the notes after the results.", "structure": {"cell": {"a": 7.4, "c": 4.431}, "sites": [["Gd", "3f", 0.4096, 0, 0], ["Mg", "3g", 0.7626, 0, 0.5], ["Cu", "1a", 0, 0, 0], ["Al", "2d", "1/3", "2/3", 0.5]], "relaxed_in": "r²SCAN", "starting_structure": "a calculated one from the Open Quantum Materials Database"}, "values": {"filled_shells": {"Gd 5d": {"electrons_per_atom": 2.4, "centre_eV": -1.42, "lower_mark_eV": -4.3, "upper_mark_eV": -0.2}, "Gd 4f": {"electrons_per_atom": 7.0, "centre_eV": -5.31, "lower_mark_eV": -5.4, "upper_mark_eV": -5.3}, "Cu 3d": {"electrons_per_atom": 9.8, "centre_eV": -2.95, "lower_mark_eV": -3.2, "upper_mark_eV": -2.6}, "Al 3p": {"electrons_per_atom": 2.8, "centre_eV": -1.43, "lower_mark_eV": -3.6, "upper_mark_eV": -0.3}}, "states_at_the_fermi_level_per_eV_per_atom": 0.42, "mean_states_per_eV_per_atom_in_ranges_from_the_fermi_level": {"−1.5 to 0 eV": 0.73, "−0.3 to 0 eV": 0.68, "0 to 0.3 eV": 0.42, "0 to 1.5 eV": 0.56}, "shares_at_the_fermi_level_percent": {"Gd 5d": 54, "Al 3p": 21, "Gd 4f": 2, "Cu 3d": 1, "the rest": 22}, "states_at_the_fermi_level_per_eV_per_atom_of_its_element": {"Gd 5d": 0.69, "Gd 4f": 0.02, "Cu 3d": 0.035, "Al 3p": 0.4}}, "ground_state": {"method": "r²SCAN", "program": "our DFT code", "energy_above_hull_meV_per_atom": 22, "magnetic_order": "antiferromagnetic", "kind_of_order_is_decided_in_this_method": false}, "notes_on_the_results": {"notes": ["Within 1.5 eV of the Fermi level the density of states, per eV and atom and averaged over about 0.1 eV, is highest (1.16) at −0.40 eV. It stays above half of that from −0.83 to −0.12 eV. Within 1.5 eV of the Fermi level it is lowest (0.39) at +0.10 eV.", "The remaining notes are on the crystal's structure and ground state.", "The magnetic order is undecided, since the lowest states are too close to rank with confidence.", "In its magnetic order, a distortion shifts atoms by up to 0.01 Å, which is averaged out in the structure that is given."]}, "run_times": {"this_property": ["Our DFT code, r²SCAN single point with density of states (18 atoms, 150 k-points, 810-point k-mesh for the density of states, spin-polarised): 6.8 min on 16 vCPUs (Intel Xeon)."]}}